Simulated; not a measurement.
{"formula": "Tl5InI6", "space_group": "C2/m", "property": "orbital make-up of the electronic states", "method": {"name": "r²SCAN+rVV10, with Löwdin's projections of the states", "program": "our DFT code", "known_error": "In our tests on 61 crystals, our DFT code and VASP agreed within 0.05 eV on a centre and 1 point on a share nine times in ten, but another choice of orbitals often changes a share by 10 to 60% of itself, and typically moves a centre by 0.1 eV, or by 0.3 for an early metal's d and 0.7 for a metal's p."}, "notes": ["Our DFT code projects the states on free atoms' orbitals, made orthogonal by Löwdin's method, and our own script averages over energy, so counts and shares are approximate.", "A shell's centre is the mean energy of the middle 80% of its filled states, over all its element's atoms, and its marks are the means around their 10% and 90% points. Its count includes its share of the bonds, so a formally empty shell has one too.", "Energies are from the valence-band top, and states are counted down to −17 eV. A shell may have gaps between its marks, so its centre is a mean and needn't be a level. Weight in a distant band can pull a mark far out, and the centre too.", "The shares of the highest filled and the lowest empty state are means over any states that are degenerate with them. Those within 0.3 eV can differ, since a flatter band nearby can outweigh that state.", "The rest of the states lies in shells that aren't named, such as most elements' outer s, or in no orbital, as between the atoms.", "These states are calculated without spin–orbit coupling, which would split I 5p, In 5p and Tl 6p.", "The remaining notes are on the crystal's structure and ground state.", "Without spin–orbit coupling, the gap in r²SCAN+rVV10 of a halide of Tl or Pb is typically about 10% too narrow.", "With spin–orbit coupling a gap in r²SCAN+rVV10 is usually too narrow, so it needn't be nearer the real one than the gap without."], "values": {"filled_shells": {"Tl 6s": {"electrons_per_atom": 2.0, "centre_eV": -4.55, "lower_mark_eV": -5.6, "upper_mark_eV": -1.0}, "Tl 6p": {"electrons_per_atom": 0.9, "centre_eV": null, "lower_mark_eV": null, "upper_mark_eV": -1.4}, "In 5s": {"electrons_per_atom": 1.9, "centre_eV": -2.82, "lower_mark_eV": -4.5, "upper_mark_eV": -0.3}, "In 5p": {"electrons_per_atom": 1.0, "centre_eV": null, "lower_mark_eV": null, "upper_mark_eV": -1.6}, "I 5p": {"electrons_per_atom": 5.2, "centre_eV": -2.09, "lower_mark_eV": -4.0, "upper_mark_eV": -1.0}}, "shares_within_0.3_eV_of_the_valence_band_top_percent": {"I 5p": 55, "In 5s": 29, "Tl 6s": 10, "Tl 6p": 5, "the rest": 1}, "shares_within_0.3_eV_of_the_conduction_band_bottom_percent": {"Tl 6p": 66, "In 5p": 14, "I 5p": 3, "Tl 6s": 1, "the rest": 17}, "shares_of_the_highest_filled_state_percent": {"I 5p": 58, "In 5s": 25, "Tl 6s": 15, "Tl 6p": 1, "the rest": 1}, "shares_of_the_lowest_empty_state_percent": {"Tl 6p": 68, "In 5p": 14, "the rest": 18}}, "structure": {"cell": {"a": 8.503, "b": 14.725, "c": 8.502, "beta": 109.47}, "sites": [["Tl", "2a", 0, 0, 0], ["Tl", "4g", 0, 0.3321, 0], ["Tl", "4h", 0, 0.1662, 0.5], ["In", "2d", 0, 0.5, 0.5], ["I", "4i", 0.252, 0, 0.75], ["I", "8j", 0.2484, 0.3342, 0.7485]], "relaxed_in": "r²SCAN+rVV10", "starting_structure": "a calculated one from the Alexandria database"}, "ground_state": {"method": "r²SCAN+rVV10", "program": "our DFT code", "energy_above_hull_meV_per_atom": 27, "magnetic_order": "none"}, "notes_on_the_results": {"notes": ["Part of Tl 6p lies far down, among the s bands, which pull its lower mark down to −12.4 eV, and can pull its centre too, which comes out at −3.82 eV, so neither is given as a value.", "Part of In 5p lies far down, among the s bands, which pull its lower mark down to −12.4 eV, and can pull its centre too, which comes out at −3.69 eV, so neither is given as a value."]}, "run_times": {"this_property": ["Our DFT code, r²SCAN+rVV10 single point with density of states (12 atoms, 48 k-points, 448-point k-mesh for the density of states): 93 s on 16 vCPUs (Intel Xeon)."]}}